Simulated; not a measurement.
{"formula": "Ag8InGa4", "space_group": "C2/m", "property": "plasma frequency and Fermi velocity", "method": {"name": "r²SCAN", "program": "The DFT code and BoltzTraP2 26.3.1", "known_error": "In our tests on 28 metals, its plasma frequencies missed the measured ones by 13% in the median and were mostly too high, most of all in the magnets Fe and FeSn, at 1.7 and 2.6 times the measured."}, "notes": ["BoltzTraP2 interpolated the bands from 5408 irreducible k-points. The sums over the Fermi surface are at 300 K, without spin–orbit coupling. The plasma frequency is Drude's, unscreened. All electrons are taken to have one mean free path λ, which isn't calculated. Correlations that make electrons heavier are left out."], "values": {"plasma_frequency_eV": 6.14, "rms_fermi_velocity_1e5_m_per_s": 8.94, "resistivity_times_mean_free_path_1e-16_ohm_m2": 12.6, "lowest_plasma_frequency_eV": 5.55, "highest_plasma_frequency_eV": 6.47, "resistivity_times_mean_free_path_along_best_axis_1e-16_ohm_m2": 11.7, "resistivity_times_mean_free_path_along_worst_axis_1e-16_ohm_m2": 14.8}, "structure": {"cell": {"a": 9.293, "b": 4.064, "c": 12.051, "beta": 94.51}, "sites": [["Ag", "4i", 0.0734, 0, 0.765], ["Ag", "4i", 0.2363, 0, 0.3167], ["Ag", "4i", 0.3032, 0, 0.0834], ["Ag", "4i", 0.4555, 0, 0.6109], ["In", "2a", 0, 0, 0], ["Ga", "4i", 0.1489, 0, 0.5391], ["Ga", "4i", 0.3788, 0, 0.8333]], "relaxed_in": "r²SCAN", "starting_structure": "a calculated one from the Alexandria database"}, "ground_state": {"method": "r²SCAN", "program": "dft", "energy_above_hull_meV_per_atom": 58, "magnetic_order": "none"}, "notes_on_the_results": {"notes": ["The plasma frequency is 6.47 eV along b, 6.34 at 10° from [101] and 5.55 at 5° from [10−1], with a root mean square of 6.14. On their own k-mesh, these sums have 0.31 states per eV and atom at the Fermi level.", "The resistivity times λ is 14.8 × 10⁻¹⁶ Ω m² at 10° from [10−1] and 11.7 across that direction, with a harmonic mean of 12.6."]}, "run_times": {"this_property": ["r²SCAN single point with band energies, 17 runs (13 atoms, 225 k-points): from 18 s (bands at 111 k-points) to 66 s (bands at 622 k-points) on 16 vCPUs, summing to 12 min.", "BoltzTraP2, band interpolation and Boltzmann transport, 4 runs (13 atoms): from 8 s (7 bands, 111 irreducible k-points) to 30 s (8 bands, 1,865 irreducible k-points) on 4 vCPUs (AMD EPYC), summing to 61 s.", "BoltzTraP2, band interpolation and Boltzmann transport (13 atoms, 8 bands, 5,408 irreducible k-points): 86 s on 32 vCPUs (AMD EPYC).", "Together these used 4.0 vCPU-hours."]}}